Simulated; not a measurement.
{"series": "The residual resistivity of W (bcc) with Ru on sites of W", "what_changes": "their number", "about": "These values are gathered from the members' own records, and the series may have further members that aren't given here. A pair of members is compared in the methods that have both. The methods disagree on it if two put it in opposite orders, each by more than any stated margin, and it's otherwise too close to tell if one is within that margin. Signs are counted likewise. A percentage is null where the mean size is within the margin. Agreement between methods doesn't show that they're right.", "quantities": [{"quantity": "the residual resistivity, in µΩ·cm", "methods_and_checks": ["The Kubo–Greenwood formula on plane-wave DFT in VASP, with our own extrapolation from an added scattering rate η to none, in three random supercells of about 200 sites, with their atoms at rest after relaxations by a learned potential and then PBEsol. The cells' scatter leaves a value unsure by several per cent or more, in all the methods alike, so close members' order is unsure. We didn't calculate whether a crystal would hold so much disorder. We compared about 680 of our results with about 3 defects for each 100 sites, in PBEsol, with the dilute limit by another method and program, which they needn't match exactly. In hosts with ample carriers, about 530 defects with no spin gave a median of 0.99 times that limit, with four fifths between 0.78 and 1.22 times, and all between 0.3 and 2.5. Another 70 weak scatterers, whose limit is under 5 µΩ·cm, gave 0.8 to 2.3 times, and 34 that were run with spin 0.2 to 1.9. In semimetals and other hosts with few carriers, 46 gave 0.1 to 3.3 times. That leaves out the cases that we call unresolved and ten whose guests lay in another place, and no larger amount was compared. The functionals share these errors, so their spread is no bound on them. This method narrowly passed its lab check on crystals. r²SCAN (or PBEsol, for three with moments) was off by a factor of 1.32 on average, where our limit for passing is 1.35, against the measured residual resistivities of 21 crystals with 2 to 26% of vacancies or solutes. It gave 0.6 to 1.3 times the measured value, but 3.5 times for one nitride whose perfect crystal is unstable. It put in the right order all ten pairs that differ only in amount, and whose measured values differ by over 20%. None had interstitials or exchanged atoms, and none was of NiAl, TiN, Ru, Mo, Rh or Ir."], "members": [{"member": "3.0 for each 100 of all its sites", "r²SCAN": 11.4, "PBEsol": 10.7, "LDA": 10.0}, {"member": "6.0 for each 100 of all its sites", "r²SCAN": 22.0, "PBEsol": 20.0, "LDA": 18.6}, {"member": "12.0 for each 100 of all its sites", "r²SCAN": 36.0, "PBEsol": 33.5, "LDA": 31.5}], "agreement": {"margin": 2.0, "all methods": {"on_each_member's_sign": {"agree": 3, "disagree": 0}, "on_each_pair's_order": {"agree": 3, "disagree": 0}}, "PBEsol against r²SCAN": {"on_each_member's_sign": {"agree": 3, "disagree": 0}, "on_each_pair's_order": {"agree": 3, "disagree": 0}, "mean_difference": -1.73, "mean_absolute_difference_as_percent_of_the_mean_size": 7.5, "mean_absolute_difference_in_changes_between_members_as_percent_of_their_mean_size": 7.3}, "LDA against r²SCAN": {"on_each_member's_sign": {"agree": 3, "disagree": 0}, "on_each_pair's_order": {"agree": 3, "disagree": 0}, "mean_difference": -3.1, "mean_absolute_difference_as_percent_of_the_mean_size": 13.4, "mean_absolute_difference_in_changes_between_members_as_percent_of_their_mean_size": 12.6}}}]}